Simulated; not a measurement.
{"material": "amorphous SiO₂/largely crystalline HfO₂ with an oxide layer of 75% P and 25% Ta", "family": "dipole layers between amorphous silica and largely crystalline hafnia", "design": {"dopant": "Ta", "codopant": "P", "share": 75}, "added_cations_1e14_per_cm2": {"P": 5.44, "Ta": 1.81}, "method": "Learned potentials made this structure. NEP89 quenched the two films, and PET-MAD relaxed them, and then, with every mass set to 25 u, melted the middle of the stack at 5000 K, held it at 3200 K for 4.5 ps, cooled it to 1400 K in 9 ps and then to 100 K, and relaxed it. r²SCAN at 500 eV (PAW, Γ point, dipole correction) then relaxed it for up to 12 steps, towards 0.12 eV/Å. Atoms tagged 0 stayed where the potentials put them, and those tagged 2 moved as one body. The undoped stacks' and crystalline oxides' values were calculated beforehand in the DFT code, with the same PAW files. A threshold shift is the vacuum step of a blank, which is the same stack with a layer of HfO₂, less this stack's. In trials with P alone, no chain of bonds joined the silica to the hafnia in 3 of 16 cells. The shift of such a cell is that of two separate faces with the oxide between them, and not of a bonded gate stack.", "check_against_measurements": "This method missed its check: for six elements, differences between mean shifts were 0.32 V off, where 0.25 was allowed and predicting no change gives 0.44. That supports a large change's direction, and not its size. The other quantities are unchecked.", "limits": "There is no silicon channel, gate metal or fixed charge, and the layer was put at the interface by hand. The potentials have no explicit long-range electrostatics. PET-MAD's energies favour large dipoles more than r²SCAN's do, so it probably exaggerates differences between layers. The slab's free faces can set its gap. The melt's height is fixed by an assumed volume for each oxide, which the added thickness mostly repeats.", "note": "This is one small glass. Its step scatters from glass to glass by 0.6 to 1.2 V, depending on the layer, so only the mean of many is a prediction. A state's shares are as the DFT code divides it among the atoms, and another division would give other shares.", "zero_of_the_shifts": "The blank only adds HfO₂ to HfO₂, which should shift nothing, yet its vacuum step lies 0.26 ± 0.05 V from that of the stack with no layer, for an unknown cause. So the zero of these shifts is unsure by about that much, and those from the blank were mostly more negative than the measured ones.", "r2SCAN": {"vacuum_step_hafnia_less_silica_eV": -1.548, "slab_gap_eV": 4.412, "highest_filled_state_shares": {"Si": 0.0, "O": 0.96, "Hf": 0.04, "P": 0.0, "Ta": 0.0}, "lowest_empty_state_shares": {"Si": 0.01, "O": 0.35, "Hf": 0.08, "P": 0.01, "Ta": 0.56}, "threshold_shift_V": -0.236, "largest_force_left_eV_per_angstrom": 0.078, "dopants": {"P": {"effective_coordination_number": 3.88, "oxygen_bond_angstrom": 1.536, "share_of_its_oxygens_on_Si": 0.1, "share_of_its_oxygens_on_Hf": 0.57}, "Ta": {"effective_coordination_number": 4.99, "oxygen_bond_angstrom": 1.943, "share_of_its_oxygens_on_Si": 0.2, "share_of_its_oxygens_on_Hf": 0.4}}, "Si_O_Si_bridges": 46, "oxygens_on_one_Si": 4, "O_O_bonds": 0}, "structure_from_the_learned_potentials": {"cell_angstrom": [10.5, 10.5, 30.0], "elements": "Si Si Si O O Si O Si O O O O O Si O Si O Si O O O Si O O Si O O O O O Si Si Si O Si Si O Si O O O O Si O Si O O O O O Si Si O O O Si Si O O O Si O O Si O O O O O O O O O O Hf O Hf Hf Hf O O Hf O O O O O O Hf Hf O Hf Hf O O Hf Hf O O Hf Hf Hf O O O Hf O Hf O Hf Hf O O O O O Hf O O Hf O O O O O O O O O O Hf O O O O O Hf O O Hf O O O Hf O O O O P P O O O O O O Ta P O P O O O O O P O O Ta P O O", "tags": "0111111110000101010111011111001000110011111001111100000000010000100101112111222211211221122121221212212121112212111211221111212112112221212222211111111111111111111111111111", "positions_angstrom": [[6.223, 4.49, 6.449], [6.163, 4.307, 9.528], [8.401, 2.505, 10.406], [3.934, 3.016, 12.168], [7.84, 4.856, 12.809], [1.362, 5.695, 10.393], [1.145, 4.881, 9.028], [9.49, 7.175, 11.427], [10.34, 5.897, 10.937], [4.187, 0.811, 5.798], [7.568, 8.087, 5.9], [6.368, 3.982, 7.976], [7.666, 4.291, 5.701], [5.0, 7.301, 12.331], [9.73, 7.758, 7.381], [4.377, 1.475, 11.914], [4.166, 2.169, 7.992], [7.239, 0.56, 12.109], [9.373, 4.705, 7.635], [10.179, 2.488, 16.022], [3.461, 0.471, 12.832], [2.742, 9.506, 12.682], [4.89, 8.663, 6.253], [3.733, 8.236, 12.646], [6.552, 9.068, 14.302], [6.887, 5.706, 9.69], [8.108, 7.549, 10.705], [8.452, 1.63, 11.797], [3.679, 10.112, 8.092], [10.27, 10.38, 7.108], [7.479, 0.13, 9.175], [9.988, 9.17, 8.122], [6.169, 7.696, 6.709], [6.127, 0.39, 8.273], [6.739, 7.274, 9.844], [3.911, 4.509, 11.526], [9.416, 6.224, 5.351], [9.2, 7.764, 5.846], [9.676, 3.421, 10.019], [2.339, 4.878, 11.373], [7.007, 10.273, 10.693], [10.412, 8.466, 11.145], [1.296, 8.606, 10.279], [8.571, 9.499, 8.799], [10.389, 3.931, 8.648], [5.512, 7.66, 10.827], [8.341, 1.487, 9.148], [6.967, 3.247, 10.437], [2.022, 7.16, 10.179], [7.476, 10.013, 13.321], [9.216, 4.729, 6.005], [3.746, 9.859, 6.472], [6.428, 7.874, 8.332], [5.076, 3.48, 5.843], [2.205, 9.547, 5.931], [0.645, 10.102, 5.775], [0.906, 2.618, 6.106], [0.977, 9.071, 8.742], [0.717, 1.18, 5.303], [4.639, 4.405, 10.07], [3.995, 2.358, 6.372], [5.842, 6.102, 6.41], [2.51, 2.918, 5.98], [4.596, 0.791, 8.754], [4.354, 1.025, 10.337], [0.59, 2.769, 7.726], [10.373, 3.712, 5.429], [2.136, 9.639, 11.168], [10.183, 8.895, 5.08], [6.107, 7.743, 13.448], [5.886, 1.353, 12.456], [4.619, 5.71, 12.391], [9.78, 4.73, 23.098], [7.763, 3.324, 20.231], [8.199, 4.927, 18.754], [1.217, 5.191, 17.356], [1.031, 0.595, 23.391], [6.28, 8.504, 24.488], [2.776, 3.257, 24.49], [6.28, 9.977, 23.098], [6.196, 5.414, 19.177], [9.792, 2.242, 20.687], [6.28, 2.005, 22.905], [1.023, 0.85, 21.25], [2.325, 6.503, 18.983], [4.528, 1.96, 24.863], [1.03, 1.965, 24.863], [4.561, 0.809, 21.281], [6.499, 1.928, 20.832], [9.78, 3.259, 24.49], [2.781, 9.98, 23.104], [9.755, 7.375, 20.843], [6.277, 3.256, 24.49], [1.056, 3.339, 20.996], [1.03, 7.213, 24.864], [9.783, 8.508, 24.492], [4.493, 10.01, 19.67], [2.78, 2.008, 22.905], [10.242, 10.334, 15.42], [4.53, 0.594, 23.39], [4.528, 5.842, 23.383], [9.598, 0.626, 17.146], [6.283, 7.254, 22.901], [4.321, 5.963, 21.235], [8.026, 1.961, 24.861], [1.209, 10.169, 19.556], [9.75, 6.177, 19.276], [2.865, 2.339, 20.724], [8.031, 7.211, 24.857], [1.029, 5.847, 23.387], [6.045, 6.821, 20.644], [1.026, 4.408, 24.916], [4.932, 10.187, 17.69], [2.84, 0.894, 19.361], [2.756, 3.818, 19.25], [4.528, 4.402, 24.911], [0.964, 4.806, 19.511], [1.041, 6.074, 21.224], [9.786, 2.01, 22.906], [2.781, 8.506, 24.49], [0.619, 9.686, 17.645], [4.91, 2.899, 19.965], [2.139, 7.465, 16.57], [8.23, 1.01, 21.362], [8.028, 4.403, 24.912], [7.959, 6.266, 21.211], [9.782, 9.98, 23.103], [4.634, 8.416, 20.918], [9.859, 3.672, 19.166], [6.279, 4.727, 23.098], [2.774, 7.448, 20.769], [10.15, 1.045, 19.064], [4.531, 7.209, 24.857], [2.779, 7.257, 22.903], [9.791, 7.259, 22.904], [2.849, 8.932, 19.319], [8.029, 5.842, 23.386], [0.893, 8.584, 20.789], [2.777, 4.73, 23.101], [8.03, 0.592, 23.39], [4.532, 9.65, 24.915], [8.029, 9.652, 24.916], [1.032, 9.656, 24.92], [4.548, 3.904, 18.223], [2.636, 10.376, 16.004], [7.902, 3.168, 15.175], [9.786, 4.592, 14.479], [9.936, 7.723, 15.853], [8.462, 7.385, 16.043], [2.352, 6.2, 17.415], [3.728, 5.54, 17.196], [8.591, 8.996, 20.296], [6.638, 0.15, 19.651], [6.433, 3.641, 17.207], [7.785, 1.595, 17.099], [4.053, 2.279, 17.123], [4.372, 0.584, 16.237], [9.33, 3.685, 15.713], [8.271, 9.723, 17.945], [7.551, 9.419, 19.239], [8.01, 6.866, 17.364], [7.572, 8.561, 15.505], [9.004, 4.537, 16.897], [6.49, 8.307, 19.186], [5.311, 9.846, 14.971], [6.926, 2.529, 16.264], [1.705, 9.14, 13.892], [8.025, 6.224, 14.99], [1.118, 9.134, 15.758], [8.694, 5.595, 13.723], [5.885, 1.809, 15.457], [9.401, 6.835, 13.066]]}, "structure_after_r2SCAN": {"cell_angstrom": [10.5, 10.5, 30.0], "elements": "Si Si Si O O Si O Si O O O O O Si O Si O Si O O O Si O O Si O O O O O Si Si Si O Si Si O Si O O O O Si O Si O O O O O Si Si O O O Si Si O O O Si O O Si O O O O O O O O O O Hf O Hf Hf Hf O O Hf O O O O O O Hf Hf O Hf Hf O O Hf Hf O O Hf Hf Hf O O O Hf O Hf O Hf Hf O O O O O Hf O O Hf O O O O O O O O O O Hf O O O O O Hf O O Hf O O O Hf O O O O P P O O O O O O Ta P O P O O O O O P O O Ta P O O", "tags": "0111111110000101010111011111001000110011111001111100000000010000100101112111222211211221122121221212212121112212111211221111212112112221212222211111111111111111111111111111", "positions_angstrom": [[6.223, 4.49, 6.449], [6.214, 4.36, 9.52], [8.415, 2.529, 10.368], [4.025, 3.112, 12.135], [7.844, 5.149, 12.718], [1.387, 5.734, 10.37], [1.136, 4.902, 9.021], [9.55, 7.3, 11.369], [10.382, 5.985, 10.94], [4.187, 0.811, 5.798], [7.568, 8.087, 5.9], [6.368, 3.982, 7.976], [7.666, 4.291, 5.701], [5.043, 7.374, 12.306], [9.73, 7.758, 7.381], [4.445, 1.572, 11.872], [4.166, 2.169, 7.992], [7.292, 0.62, 12.062], [9.373, 4.705, 7.635], [10.32, 2.801, 15.821], [3.495, 0.596, 12.778], [2.819, 9.624, 12.56], [4.89, 8.663, 6.253], [3.801, 8.354, 12.58], [6.564, 9.199, 14.209], [7.017, 5.72, 9.667], [8.171, 7.638, 10.643], [8.508, 1.671, 11.755], [3.679, 10.112, 8.092], [10.27, 10.38, 7.108], [7.494, 0.155, 9.146], [9.988, 9.17, 8.122], [6.169, 7.696, 6.709], [6.127, 0.39, 8.273], [6.801, 7.284, 9.821], [3.951, 4.606, 11.507], [9.416, 6.224, 5.351], [9.2, 7.764, 5.846], [9.689, 3.451, 10.023], [2.368, 4.913, 11.344], [7.031, 10.322, 10.668], [10.496, 8.57, 11.114], [1.373, 8.647, 10.245], [8.571, 9.499, 8.799], [10.389, 3.931, 8.648], [5.572, 7.654, 10.798], [8.353, 1.517, 9.104], [6.977, 3.264, 10.419], [2.074, 7.188, 10.154], [7.56, 10.08, 13.258], [9.216, 4.729, 6.005], [3.746, 9.859, 6.472], [6.428, 7.874, 8.332], [5.076, 3.48, 5.843], [2.205, 9.547, 5.931], [0.645, 10.102, 5.775], [0.906, 2.618, 6.106], [0.977, 9.071, 8.742], [0.717, 1.18, 5.303], [4.696, 4.541, 10.059], [3.995, 2.358, 6.372], [5.842, 6.102, 6.41], [2.51, 2.918, 5.98], [4.596, 0.791, 8.754], [4.389, 1.075, 10.323], [0.59, 2.769, 7.726], [10.373, 3.712, 5.429], [2.26, 9.717, 11.033], [10.183, 8.895, 5.08], [6.15, 7.838, 13.407], [5.943, 1.417, 12.415], [4.614, 5.8, 12.409], [9.954, 5.156, 22.778], [7.925, 3.737, 19.982], [8.383, 5.386, 18.605], [1.357, 5.518, 17.088], [1.204, 1.021, 23.071], [6.453, 8.929, 24.168], [2.949, 3.683, 24.171], [6.453, 10.403, 22.779], [6.34, 5.799, 18.897], [9.968, 2.645, 20.397], [6.453, 2.431, 22.586], [1.205, 1.265, 20.937], [2.521, 6.869, 18.673], [4.701, 2.386, 24.544], [1.203, 2.391, 24.544], [4.716, 1.227, 20.971], [6.668, 2.336, 20.512], [9.953, 3.685, 24.171], [2.954, 10.406, 22.785], [9.934, 7.803, 20.529], [6.45, 3.681, 24.17], [1.245, 3.744, 20.729], [1.203, 7.639, 24.544], [9.956, 8.934, 24.172], [4.648, 10.402, 19.368], [2.954, 2.433, 22.585], [10.274, 10.619, 15.169], [4.703, 1.019, 23.07], [4.701, 6.268, 23.064], [9.711, 0.974, 16.882], [6.456, 7.679, 22.582], [4.481, 6.366, 20.924], [8.199, 2.386, 24.542], [1.377, 10.576, 19.246], [10.009, 6.614, 18.98], [3.037, 2.716, 20.404], [8.204, 7.636, 24.537], [1.202, 6.272, 23.068], [6.194, 7.211, 20.317], [1.199, 4.833, 24.597], [5.024, 10.613, 17.393], [3.003, 1.283, 19.037], [2.916, 4.174, 18.946], [4.702, 4.827, 24.592], [1.156, 5.197, 19.252], [1.229, 6.498, 20.931], [9.959, 2.435, 22.587], [2.954, 8.932, 24.17], [0.708, 10.016, 17.401], [5.093, 3.226, 19.545], [2.227, 7.784, 16.274], [8.396, 1.409, 21.04], [8.201, 4.829, 24.593], [8.139, 6.626, 20.831], [9.956, 10.406, 22.784], [4.785, 8.821, 20.63], [10.027, 4.107, 18.953], [6.452, 5.153, 22.778], [2.937, 7.852, 20.452], [10.324, 1.462, 18.762], [4.704, 7.634, 24.537], [2.952, 7.683, 22.584], [9.964, 7.685, 22.585], [3.008, 9.324, 19.015], [8.202, 6.268, 23.066], [1.048, 9.006, 20.482], [2.95, 5.155, 22.782], [8.203, 1.018, 23.071], [4.705, 10.076, 24.595], [8.202, 10.078, 24.596], [1.205, 10.081, 24.601], [4.645, 4.217, 17.821], [2.664, 10.656, 15.732], [8.035, 3.402, 14.93], [9.864, 4.888, 14.324], [9.967, 8.011, 15.695], [8.516, 7.644, 15.926], [2.487, 6.533, 17.114], [3.855, 5.89, 16.834], [8.668, 9.354, 20.022], [6.786, 0.545, 19.344], [6.448, 3.938, 16.808], [7.88, 1.93, 16.896], [4.071, 2.63, 16.711], [4.401, 0.897, 15.908], [9.414, 3.962, 15.538], [8.413, 10.058, 17.668], [7.659, 9.796, 18.945], [8.128, 7.144, 17.275], [7.544, 8.765, 15.462], [9.046, 4.787, 16.723], [6.568, 8.719, 18.858], [5.31, 10.024, 14.762], [7.012, 2.785, 15.986], [1.703, 9.291, 13.691], [8.069, 6.46, 14.918], [1.149, 9.412, 15.533], [8.722, 5.856, 13.633], [6.03, 1.993, 15.172], [9.455, 7.081, 13.014]]}, "run_times": ["melt and quench of 2 cells with the learned potential PET-MAD, 64 runs (172 atoms): 2,113 to 5,304 s each on 4 vCPUs (AMD EPYC, Intel Xeon).", "r²SCAN relaxation, 128 runs (172 atoms): 117 to 1,075 s each on 16 vCPUs (AMD EPYC, Intel Xeon).", "HSE06 single point, 4 runs (172 atoms): 440 to 732 s each on 16 vCPUs (AMD EPYC, Intel Xeon)."]}